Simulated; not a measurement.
{"formula": "V3ZnC2", "space_group": "P6_3/mmc", "property": "magnetic ground state among collinear orders", "method": {"name": "r²SCAN", "program": "dft", "known_error": "On metals of V to Ni other than oxides and halides in our tests, it told rightly whether a magnet has a net moment or is an antiferromagnet in 82 of 96, made strong magnets' net moments 14% too large on average, and gave moments to 13 of 22 that have no magnetic order. Its competing phases and elements may have used any of our builds. Put on one zero, their energies agreed within 0.13 meV per atom in nine of ten, but about one magnetic run in fifty ended in another state."}, "notes": ["The moments are spins alone, and a site's is that within a sphere whose radius is about 0.4 of its atom's shortest bond.", "A label such as V1 counts that element's sites, in the structure's order.", "Plain r²SCAN's moments in the antiferromagnetic metals that we tested were about right where the measured ones are large, but 1 to 2 μB too high where those are about 2 μB or less. Plain r²SCAN also gives moments, small or large, to many metals that have no magnetic order."], "caution": "Some of these results are doubtful; see the notes after them.", "values": {"magnetic_order": "antiferromagnetic", "kind_of_order_is_decided_in_this_method": false, "net_moment_μB_per_formula_unit": 0.0, "site_moments_μB": {"V1": [0.05, -0.05], "V2": [0.15, -0.15]}, "list_of_orders": [{"order": "the ground state's order (spins opposed in 2/3 of the V2–V2 pairs at 2.93 Å)", "energy_meV_per_magnetic_atom": -0.9}, {"order": "no moments", "energy_meV_per_magnetic_atom": 0}]}, "structure": {"cell": {"a": 2.932, "c": 17.574}, "sites": [["V", "2a", 0, 0, 0], ["V", "4f", "1/3", "2/3", 0.1279], ["Zn", "2b", 0, 0, 0.25], ["C", "4f", "1/3", "2/3", 0.5707]], "relaxed_in": "r²SCAN", "starting_structure": "a calculated one from the Open Quantum Materials Database"}, "ground_state": {"method": "r²SCAN", "program": "dft", "energy_above_hull_meV_per_atom": 21}, "notes_on_the_results": {"notes": ["By their coarse meshes of k-points, the list's energies can be several meV off.", "The magnetic order is undecided, since the lowest states are too close to rank with confidence. The values are for one of them. Spins are opposed in 2/3 of the V2–V2 pairs at 2.93 Å. DFT often gives a metal weak moments that the real one lacks, so this one's may not be real.", "This is the lowest state found from ten collinear starts. The list's distances and energies, per magnetic atom, are from rougher runs with fewer k-points, on the structure relaxed from parallel spins. With the full k-points, and relaxed only where that promised a gain, this state lies 0.5 meV per magnetic atom below the state without moments. Relaxing this order promised next to no gain, so its structure is the one to which the parallel start relaxed. The atoms that count as magnetic here are 2/3 of the V."]}}